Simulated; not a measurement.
{"step": "the O vacancy + H₂ → 2 H on its cations", "site": "a vacancy of O", "place": "7.2 Å into the bixbyite In₂O₃ from interface 2, bixbyite In₂O₃(001) over amorphous Al₂O₃", "stack": "amorphous Al₂O₃ on bixbyite In₂O₃(001)", "series": ["the reactions of one O vacancy (at O57, a vacancy of O) in a stack of amorphous Al₂O₃ on bixbyite In₂O₃(001), by the reagent", "the step the O vacancy + H₂ → 2 H on its cations, at the O vacancy of bixbyite In₂O₃ in a stack of amorphous Al₂O₃ on bixbyite In₂O₃(001), by its depth at interface 2, bixbyite In₂O₃(001) over amorphous Al₂O₃"], "model": "The clean cell has 230 atoms and is 10.2 × 10.2 Å in the plane. It repeats 15 Å of bixbyite In₂O₃ and 12 Å of amorphous Al₂O₃, with no vacuum. The periodic stack has 15 Å of bixbyite In₂O₃(001), at its own lattice, and 12 Å of amorphous Al₂O₃, with two abrupt interfaces and no hydrogen. The glass was melted and quenched between the crystal's faces, with springs to keep the crystal whole, on the learned potential NEP89, and then annealed on the learned potential PET-MAD, while a restraint kept the layers from polarising along the normal. This one was chosen from 8 that r²SCAN relaxed, by their energies, gaps, built-in fields and odd coordinations. r²SCAN aged it by keeping whichever of 140 local disturbances lowered it, and relaxed its atoms and its period. It is one model of many possible local structures. The disorder of so small a cell leaves a built-in field of about 0.5 V/nm in the film, in HSE06, which shifts its levels with depth.", "method": "Plane-wave PAW DFT in our DFT code, with waves that fade out about a cutoff of 510 eV and end at 561, the one k-point (¼, ¼, ¼) and 0.01 eV of Gaussian smearing. A model of springs sketched routes for this step, with its possible partners and the sides from which they meet. PET-MAD and another learned potential followed those, and proposed 5 routes. The meta-GGA r²SCAN took a single point at each one's top, and relaxed the ends of the lowest 4, with all atoms free in a fixed lattice. It ran a climbing-image nudged elastic band of five inner images on 4 of them, and the one with about the lowest top is given, with a preference for the named bonds and for low ends. The screened hybrid HSE06 then relaxed that route's ends and band again. The values in the double range-separated hybrid HISS are single points on HSE06's structures. The values in r²SCAN+rVV10 and the GGA RPBE are single points on r²SCAN's structures. The periodic images of each stage's fitted dipole are removed by this study's own model of layered dielectrics. Every functional's start, top and end were solved with a search for lower electronic states. This is one step at one site of one model, and another mechanism can be lower. The energies have no vibrations, tunnelling or temperature.", "known_errors": "Against 10 measured activation energies of H₂'s reaction with dangling bonds and of the H's loss, with zero-point terms, HSE06 was 0.35 eV off on average (16% of their size). That missed our marks, but beat predicting no change between like cases. The others' mean misses were: HISS 0.36 eV (17%), r²SCAN 0.39 eV (18%). At the Si and Ge of a channel, its barriers counted from H₂ in the gas were on average 0.33 eV too low (21%), and its energies to free an H atom 0.48 eV too high (18%). Some of the measured barriers count from H₂ dissolved in the oxide, which could move that first error by 0.1 eV (6%) either way. Those are all in Si, SiGe, SiC or SiO₂, and no other material's, passivant's or step's energy was checked. In 162 cases drawn at random, a wider search from another seed found a top over 0.1 eV lower in r²SCAN for 11, by up to 1.05 eV (65% of its barrier). In 124 cases, VASP's r²SCAN barrier on the same structures differed by 0.01 eV on average (0.9%). A site alone was relaxed once from the clean stack's structure, with no search for lower forms. ", "notes": ["In HSE06 and r²SCAN the program warned that an end may lie above its minimum, which would make the barrier from it too low.", "In HSE06 the path dips at least 0.07 eV under its start on that side of the top, so the barrier from that dip is higher.", "The two paths differ in whether In24–H232 changes, so some of the functionals' spread may come from that.", "In HSE06, HISS, r²SCAN, r²SCAN+rVV10 and RPBE the start has two electrons in the stack's own bands, or on atoms further from the site. Its energy then may depend on this thin cell, so no barrier or reaction energy uses it."], "conventions": "The reaction energy is the end's less the start's. Each is this route's own local minimum, with the reactants or the products side by side, and their lowest form can lie well under it. Atoms keep their numbers in the clean stack, but for added ones and the site's own H, which follow those, and z runs across the layers. Each near atom is given in one periodic image, so a bond may cross the cell's edge. An IAO charge is an atom's charge in our DFT code's intrinsic atomic orbitals.", "bonds_in_HSE06": {"broken": ["H231–H232"], "formed": ["In18–H232", "In27–H231"]}, "reverse_barrier_eV": {"HSE06": 1.39, "HISS": 1.62, "r²SCAN": 1.3, "r²SCAN+rVV10": 1.27, "RPBE": 1.11}, "eV over the neutral site alone and H₂ in the gas": {"top": {"HSE06": 1.85, "HISS": 1.73, "r²SCAN": 1.67, "r²SCAN+rVV10": 1.56, "RPBE": 2.25}, "end": {"HSE06": 0.47, "HISS": 0.1, "r²SCAN": 0.38, "r²SCAN+rVV10": 0.29, "RPBE": 1.15}}, "paths": {"HSE06": {"distance_along_it_angstrom": [0.0, 1.04, 2.2, 3.09, 3.27, 4.39, 5.61], "uncorrected_energy_eV": [0.0, 0.0, -0.07, -0.03, -0.02, 0.44, -0.96], "lengths_angstrom": {"In18–H231": [2.71, 3.16, 3.62, 3.89, 3.81, 3.16, 3.62], "In18–H232": [2.5, 3.25, 3.85, 3.15, 3.06, 2.21, 1.87], "In24–H232": [2.47, 2.36, 2.41, 2.23, 2.23, 2.24, 2.16], "In25–H231": [3.36, 3.34, 3.5, 3.38, 3.32, 2.98, 3.12], "In27–H231": [2.61, 2.34, 2.32, 2.32, 2.3, 2.01, 1.89], "H231–H232": [0.76, 0.76, 0.75, 0.75, 0.76, 1.01, 2.24]}}, "r²SCAN": {"distance_along_it_angstrom": [0.0, 1.11, 1.91, 2.79, 3.35, 4.39, 5.54], "uncorrected_energy_eV": [0.0, -0.01, -0.02, 0.01, 0.02, 0.53, -0.77], "lengths_angstrom": {"In18–H231": [2.72, 3.19, 3.74, 3.98, 3.63, 3.13, 3.63], "In18–H232": [2.51, 3.32, 3.71, 3.3, 3.06, 2.18, 1.87], "In24–H232": [2.47, 2.36, 2.38, 2.28, 2.32, 2.26, 2.14], "In25–H231": [3.36, 3.34, 3.46, 3.17, 2.9, 2.94, 3.12], "In27–H231": [2.61, 2.34, 2.33, 2.34, 2.28, 2.03, 1.89], "H231–H232": [0.76, 0.76, 0.75, 0.75, 0.75, 1.01, 2.24]}}}, "hydrogen's_vibrations_in_r²SCAN": {"moving_atoms_with_all_others_held": ["H231", "H232"], "harmonic_modes_per_cm": {"start": [243, 443, 677, 735, 860, 3939], "top": ["1140i", 585, 782, 924, 964, 1118], "end": [617, 654, 742, 894, 1368, 1535], "H₂ in the gas": [4437]}, "zero_point_energy_to_add_eV": {"barrier": {"H": -0.157, "D": -0.111}, "top_over_H₂_in_the_gas": {"H": 0.0, "D": 0.0}, "reverse_barrier": {"H": -0.089, "D": -0.063}, "reaction_energy": {"H": -0.067, "D": -0.048}}}, "rates": {"about": "Estimates as (kT/h) exp(−barrier/kT), with any zero-point term above, and with no entropy or tunnelling. They are for atoms that already lie as at that end, so the supply of a reactant isn't in them. A barrier under 0.15 eV has none, nor has a path with no top between its ends, or an end that is held or that lies over a dip. The isotope ratio is from the harmonic partition functions of the modes above. An error of 0.1 eV is a factor of 18 at 125 °C, and of 6 at 400 °C.", "reverse at 125 °C": {"log10_per_second": {"HSE06": -3.5, "HISS": -6.5, "r²SCAN": -2.4, "r²SCAN+rVV10": -2.0, "RPBE": 0.0}, "spread_in_decades": 6.5, "rate_over_that_with_D_for_every_moving_H": 2.3}, "reverse at 400 °C": {"log10_per_second": {"HSE06": 3.4, "HISS": 1.7, "r²SCAN": 4.1, "r²SCAN+rVV10": 4.3, "RPBE": 5.5}, "spread_in_decades": 3.8, "rate_over_that_with_D_for_every_moving_H": 1.7}}, "electrons_in_HSE06": {"gap of bixbyite In₂O₃, eV": 2.6, "start": {"iao_charges": {"H231": 0.11, "H232": -0.04, "In24": 1.18, "In18": 1.17, "In25": 1.16, "In27": 1.18}}, "top": {"iao_charges": {"H231": -0.15, "H232": 0.0, "In24": 1.16, "In18": 0.87, "In25": 1.12, "In27": 1.15}, "localised orbitals over the valence edge of bixbyite In₂O₃": [{"eV": 2.71, "spin": "both", "filling": 1.0, "largest_shares": {"H232": 0.18, "H231": 0.17, "In18": 0.14, "O56": 0.07}}]}, "end": {"iao_charges": {"H231": -0.25, "H232": -0.23, "In24": 1.12, "In18": 1.12, "In25": 1.19, "In27": 1.11}, "localised orbitals over the valence edge of bixbyite In₂O₃": [{"eV": 0.89, "spin": "both", "filling": 1.0, "largest_shares": {"H231": 0.31, "H232": 0.15, "O49": 0.05}}]}}, "ends_in_HSE06": {"start": [{"atom": "H231", "bonds_angstrom": {"H232": 0.764}}, {"atom": "H232", "bonds_angstrom": {"H231": 0.764}}, {"atom": "In24", "bonds_angstrom": {"O63": 2.083, "O80": 2.129, "O55": 2.137, "O73": 2.152, "O49": 2.163}}, {"atom": "In18", "bonds_angstrom": {"O64": 2.078, "O56": 2.116, "O78": 2.142, "O50": 2.172, "O76": 2.197}}, {"atom": "In25", "bonds_angstrom": {"O72": 2.051, "O71": 2.109, "O56": 2.152, "O55": 2.158, "O59": 2.205}}, {"atom": "In27", "bonds_angstrom": {"O53": 2.09, "O84": 2.09, "O68": 2.116, "O71": 2.151, "O50": 2.217}}], "end": [{"atom": "H231", "bonds_angstrom": {"In27": 1.89, "In24": 2.043}, "bond_angles_degrees": [154.4]}, {"atom": "H232", "bonds_angstrom": {"In18": 1.87}}, {"atom": "In24", "bonds_angstrom": {"H231": 2.043, "O63": 2.089, "O55": 2.171, "O49": 2.233, "O73": 2.279, "O80": 2.28}}, {"atom": "In18", "bonds_angstrom": {"H232": 1.87, "O64": 2.143, "O78": 2.181, "O50": 2.184, "O56": 2.202, "O76": 2.21}}, {"atom": "In25", "bonds_angstrom": {"O72": 2.099, "O71": 2.108, "O56": 2.174, "O55": 2.178, "O59": 2.213}}, {"atom": "In27", "bonds_angstrom": {"H231": 1.89, "O53": 2.124, "O68": 2.159, "O71": 2.196, "O84": 2.202, "O50": 2.231}}]}, "near_atoms_in_HSE06_angstrom": {"start": {"H232": [0.0, 0.09, 0.01], "H231": [-0.54, 0.3, -0.48], "In18": [1.88, 1.41, -0.98], "In24": [-0.98, -1.88, -1.11], "In27": [-0.62, 1.49, 1.85], "In25": [1.78, -1.33, 1.33], "O63": [-1.85, -0.12, -1.8], "O50": [0.71, 2.57, 0.43], "O71": [0.65, -0.07, 2.59], "O55": [0.31, -2.62, 0.42], "O53": [-2.06, 2.23, 0.52], "O56": [2.94, 0.27, 0.46], "O78": [0.41, 2.21, -2.31], "O49": [-2.48, -2.43, 0.34], "O73": [0.69, -2.44, -2.35], "O68": [-2.1, 0.32, 2.8], "O76": [2.67, -0.16, -2.3], "In19": [-0.85, 3.45, -0.94], "In22": [-3.41, 1.25, -0.95], "In13": [-1.13, 1.21, -3.42], "O59": [3.12, -2.51, 0.04], "In32": [-3.43, -1.28, 1.92], "O84": [0.34, 2.72, 3.24], "In29": [-1.21, -3.78, 1.58], "In34": [-0.9, -0.91, 4.14], "O52": [-4.41, -0.17, 0.4], "O80": [-2.14, -2.96, -2.53], "O64": [3.23, 2.62, -2.0], "O72": [2.68, -2.39, 2.83], "In33": [1.75, 1.29, 4.12], "In15": [1.74, 3.79, -3.18], "In21": [-3.45, -3.88, -0.98], "In12": [-0.57, -3.92, -3.6], "In11": [3.95, 1.2, -3.56]}, "top, those over 0.1 Å from the start": {"H231": [-0.89, -0.1, 0.48], "In18": [1.65, 1.08, -0.99], "In24": [-0.89, -1.76, -1.07], "In27": [-0.61, 1.42, 1.76], "In25": [1.77, -1.25, 1.21], "O63": [-1.9, -0.15, -1.9], "O56": [3.14, 0.24, 0.48], "O76": [2.78, -0.27, -2.37], "O52": [-4.3, -0.16, 0.4], "O64": [3.1, 2.51, -1.9]}, "end, those over 0.1 Å from the start": {"H232": [0.81, -0.31, -0.56], "H231": [-1.11, -0.26, 0.6], "In18": [1.77, 1.22, -1.02], "In24": [-0.88, -1.6, -0.92], "In27": [-0.62, 1.25, 1.63], "In25": [1.77, -1.29, 1.22], "O63": [-1.91, -0.09, -1.92], "O71": [0.73, -0.15, 2.66], "O55": [0.35, -2.75, 0.45], "O56": [3.09, 0.26, 0.46], "O76": [2.79, -0.2, -2.37], "O84": [0.27, 2.62, 3.11], "O80": [-2.05, -2.87, -2.41], "O64": [3.16, 2.57, -1.94], "In12": [-0.54, -3.85, -3.51]}}, "other_routes_in_r²SCAN": ["It came to the given one's energies again.", "It came to the given one's energies again.", "It came to the given one's energies again."], "run_times": ["r²SCAN relaxation in our DFT code (230 atoms): 73 s on 16 vCPUs (AMD EPYC).", "r²SCAN single point with a search for lower states in our DFT code, 5 runs (229 to 231 atoms): 100 to 228 s each on 16 vCPUs (AMD EPYC, Intel Xeon).", "sketches of the reaction's routes from a model of springs: 2 s on 2 vCPUs (Intel Xeon).", "searches for saddles and their ends with a learned potential, and not DFT (231 atoms): 49 s on one shared H100.", "r²SCAN single point in our DFT code, 5 runs (231 atoms): 28 to 47 s each on 16 vCPUs (AMD EPYC, Intel Xeon).", "r²SCAN relaxation of a reaction's end in our DFT code, 11 runs (229 to 231 atoms): 46 to 119 s each on 16 vCPUs (AMD EPYC, Intel Xeon).", "search of the reaction's routes with the learned potential PET-MAD (231 atoms): 1,230 s on 16 vCPUs (AMD EPYC).", "r²SCAN elastic band in our DFT code, 4 runs (231 atoms): 531 to 1,122 s each on 16 vCPUs (AMD EPYC).", "HSE06 relaxation in our DFT code (230 atoms): 186 s on 16 vCPUs (AMD EPYC).", "HSE06 single point with a search for lower states in our DFT code (230 atoms): 371 s on 32 vCPUs (AMD EPYC).", "HSE06 relaxation of a reaction's end in our DFT code, 3 runs (229 to 231 atoms): 16 to 17 s each on one H200.", "HSE06 elastic band in our DFT code (231 atoms): 101 s on one H200.", "HSE06 single point with a search for lower states in our DFT code, 4 runs (229 to 231 atoms): 25 to 28 s each on one H200.", "HISS single point with a search for lower states in our DFT code, 4 runs (229 to 231 atoms): 41 to 43 s each on one H200.", "HISS single point with a search for lower states in our DFT code (230 atoms): 462 s on 32 vCPUs (AMD EPYC).", "RPBE single point with a search for lower states in our DFT code, 5 runs (229 to 231 atoms): 66 to 129 s each on 16 vCPUs (AMD EPYC, Intel Xeon).", "r²SCAN+rVV10 single point with a search for lower states in our DFT code, 5 runs (229 to 231 atoms): 89 to 254 s each on 16 vCPUs (AMD EPYC, Intel Xeon).", "r²SCAN displacements of hydrogen in our DFT code, 3 runs (231 atoms): 193 to 444 s each on 16 vCPUs (AMD EPYC, Intel Xeon)."]}